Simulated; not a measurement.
{"series": "Core levels of hydroxylated crystalline oxides", "what_changes": "the oxide", "about": "These values are gathered from the members' own records, and the series may have further members that aren't given here. A pair of members is compared in the methods that have both. The methods disagree on it if two put it in opposite orders, each by more than any stated margin, and it's otherwise too close to tell if one is within that margin. Signs are counted likewise. A percentage is null where the mean size is within the margin. Agreement between methods doesn't show that they're right.", "quantities": [{"quantity": "shift from the substrate's own line, of a top atom of the substrate's anion, in eV", "methods_and_checks": ["Plane-wave PAW DFT in VASP 6.6.1, as the difference of total energies with and without a core hole, corrected on a surface for the hole's periodic images. Each functional takes the same structure, which r²SCAN+rVV10 in our DFT code relaxed, mostly from a learned potential's proposal. Each element's binding energies are tied to one measured line, so the functionals' agreement on their size shows little, and it's their changes between members that test them. The runs have a frozen core, and on our test molecules r²SCAN's 2p shifts of Al, Si, P and S were on average 6 to 7% larger than all-electron PySCF's, by up to 0.6 eV, and some metals' were off by as large a share or more. A small shift whose initial- and final-state parts nearly cancel can be off by a larger one. A member with unlike atoms of an element gives the sort that its note names. Unless the quantity names an element, that atom can be of another element from one member to the next, as the one that binds comes first. Outside metals each face has its own zero, its vacuum level, so a change of binding energy between faces includes that of their potentials, and spectra wouldn't show it as it stands. Members can differ in their site and coverage, and their own records have the known errors."], "members": [{"member": "hydroxylated MgO(111), with 13.1 bridging OH per nm²", "note": "1s of O bonded to H and 3 Mg", "r²SCAN": 2.18, "HSE06": 2.2, "PBEsol": 2.04}, {"member": "hydroxylated α-Al₂O₃(0001), with 15.3 bridging OH per nm²", "note": "1s of O bonded to H and 2 Al", "r²SCAN": 1.65, "HSE06": 1.66, "PBEsol": 1.56}, {"member": "α-cristobalite SiO₂(101) with 4.9 single silanols per nm²", "note": "1s of O bonded to H and Si; its sort is unchecked against measurements", "r²SCAN": 0.54, "HSE06": 0.55, "PBEsol": 0.52}, {"member": "hydroxylated anatase TiO₂(001), with 4.7 terminal OH per nm²", "note": "1s of O bonded to H and Ti; the mean of 3 at 0.52 and 3 at 1.32 in r²SCAN", "r²SCAN": 0.92, "HSE06": 0.85, "PBEsol": 0.88}, {"member": "hydroxylated wurtzite ZnO(0001), with 5.6 bridging OH per nm²", "note": "1s of O bonded to H and 3 Zn; its own record has a doubt. Its polar slab has a field that, by a PBEsol test of one ending, lowers the top's lines against the substrate's own by roughly 0.2 eV, which can be most of a shift.", "r²SCAN": 1.36, "HSE06": 1.47, "PBEsol": 1.16}, {"member": "hydroxylated β-Ga₂O₃(010), with 5.8 terminal OH and 5.8 bridging OH per nm²", "note": "1s of O bonded to H and Ga; the mean of 6 at 0.56 and 2 at 1.16 in r²SCAN; its sort is unchecked against measurements", "r²SCAN": 0.71, "HSE06": 0.68, "PBEsol": 0.69}, {"member": "hydroxylated bixbyite Y₂O₃(111), with 3.1 bridging OH per nm²", "note": "1s of O bonded to H and 3 Y; the mean of 3 at 2.41 and 3 at 3.07 in r²SCAN; its sort is unchecked against measurements", "r²SCAN": 2.74, "HSE06": 2.78, "PBEsol": 2.51}, {"member": "hydroxylated monoclinic ZrO₂(-111), with 4.5 bridging OH per nm²", "note": "1s of O bonded to H and 2 Zr; the mean of 3 at 1.02 and 3 at 1.56 in r²SCAN; its sort is unchecked against measurements", "r²SCAN": 1.29, "HSE06": 1.32, "PBEsol": 1.16}, {"member": "hydroxylated bixbyite In₂O₃(111), with 3.4 bridging OH per nm²", "note": "1s of O bonded to H and 2 In", "r²SCAN": 1.52, "HSE06": 1.52, "PBEsol": 1.35}, {"member": "hydroxylated rutile SnO₂(110), with 4.7 terminal OH and 4.7 bridging OH per nm²", "note": "1s of O bonded to H and Sn; its sort is unchecked against measurements", "r²SCAN": 0.67, "HSE06": 0.64, "PBEsol": 0.65}, {"member": "hydroxylated hexagonal La₂O₃(0001), with 10.0 OH per nm²", "note": "1s of O bonded to H and 2 La; its own record has a doubt; its sort is unchecked against measurements. Its energy was slow to settle, as La₂O₃'s is without a hole too.", "r²SCAN": 2.09, "HSE06": 2.12, "PBEsol": 1.89}, {"member": "hydroxylated monoclinic HfO₂(-111), with 2.3 terminal OH and 2.3 bridging OH per nm²", "note": "1s of O bonded to H and Hf; its sort is unchecked against measurements", "r²SCAN": 0.75, "HSE06": 0.73, "PBEsol": 0.67}], "agreement": {"margin": 0.1, "all methods": {"on_each_member's_sign": {"agree": 12, "disagree": 0}, "on_each_pair's_order": {"agree": 59, "disagree": 0, "too_close_to_tell": 7}}, "HSE06 against r²SCAN": {"on_each_member's_sign": {"agree": 12, "disagree": 0}, "on_each_pair's_order": {"agree": 59, "disagree": 0, "too_close_to_tell": 7}, "mean_difference": 0.00833, "mean_absolute_difference_as_percent_of_the_mean_size": 2.4, "mean_absolute_difference_in_changes_between_members_as_percent_of_their_mean_size": 6.2}, "PBEsol against r²SCAN": {"on_each_member's_sign": {"agree": 12, "disagree": 0}, "on_each_pair's_order": {"agree": 61, "disagree": 0, "too_close_to_tell": 5}, "mean_difference": -0.112, "mean_absolute_difference_as_percent_of_the_mean_size": 8.2, "mean_absolute_difference_in_changes_between_members_as_percent_of_their_mean_size": 11.3}}}, {"quantity": "shift from the substrate's own line, of a top atom of the substrate's cation, metal or semiconductor, in eV", "methods_and_checks": ["Plane-wave PAW DFT in VASP 6.6.1, as the difference of total energies with and without a core hole, corrected on a surface for the hole's periodic images. Each functional takes the same structure, which r²SCAN+rVV10 in our DFT code relaxed, mostly from a learned potential's proposal. Each element's binding energies are tied to one measured line, so the functionals' agreement on their size shows little, and it's their changes between members that test them. The runs have a frozen core, and on our test molecules r²SCAN's 2p shifts of Al, Si, P and S were on average 6 to 7% larger than all-electron PySCF's, by up to 0.6 eV, and some metals' were off by as large a share or more. A small shift whose initial- and final-state parts nearly cancel can be off by a larger one. A member with unlike atoms of an element gives the sort that its note names. Unless the quantity names an element, that atom can be of another element from one member to the next, as the one that binds comes first. Outside metals each face has its own zero, its vacuum level, so a change of binding energy between faces includes that of their potentials, and spectra wouldn't show it as it stands. Members can differ in their site and coverage, and their own records have the known errors."], "members": [{"member": "hydroxylated MgO(111), with 13.1 bridging OH per nm²", "note": "2p3/2 of Mg bonded to 6 O", "r²SCAN": 0.14, "HSE06": 0.15, "PBEsol": 0.14}, {"member": "hydroxylated α-Al₂O₃(0001), with 15.3 bridging OH per nm²", "note": "2p3/2 of Al bonded to 6 O; the mean of 7 at -0.05 and 7 at 0.28 in r²SCAN", "r²SCAN": 0.12, "HSE06": 0.12, "PBEsol": 0.12}, {"member": "α-cristobalite SiO₂(101) with 4.9 single silanols per nm²", "note": "2p3/2 of Si bonded to 4 O; only the highest 4 of the 16 such atoms; its sort is unchecked against measurements", "r²SCAN": 0.1, "HSE06": 0.1, "PBEsol": 0.11}, {"member": "hydroxylated anatase TiO₂(001), with 4.7 terminal OH per nm²", "note": "2p3/2 of Ti bonded to 5 O", "r²SCAN": -0.29, "HSE06": -0.4, "PBEsol": -0.24}, {"member": "hydroxylated wurtzite ZnO(0001), with 5.6 bridging OH per nm²", "note": "2p3/2 of Zn bonded to 5 O; its own record has a doubt. Its polar slab has a field that, by a PBEsol test of one ending, lowers the top's lines against the substrate's own by roughly 0.2 eV, which can be most of a shift.", "r²SCAN": 0.46, "HSE06": 0.55, "PBEsol": 0.35}, {"member": "hydroxylated β-Ga₂O₃(010), with 5.8 terminal OH and 5.8 bridging OH per nm²", "note": "2p3/2 of Ga bonded to 4 O; only the highest 4 of the 8 such atoms; its sort is unchecked against measurements", "r²SCAN": 0.03, "HSE06": -0.01, "PBEsol": 0.07}, {"member": "hydroxylated bixbyite Y₂O₃(111), with 3.1 bridging OH per nm²", "note": "3d5/2 of Y bonded to 6 O; its sort is unchecked against measurements", "r²SCAN": 0.4, "HSE06": 0.42, "PBEsol": 0.37}, {"member": "hydroxylated monoclinic ZrO₂(-111), with 4.5 bridging OH per nm²", "note": "3d5/2 of Zr bonded to 7 O; only the highest 3 of the 9 such atoms; its sort is unchecked against measurements", "r²SCAN": 0.45, "HSE06": 0.48, "PBEsol": 0.43}, {"member": "hydroxylated bixbyite In₂O₃(111), with 3.4 bridging OH per nm²", "note": "3d5/2 of In bonded to 6 O", "r²SCAN": 0.42, "HSE06": 0.44, "PBEsol": 0.39}, {"member": "hydroxylated rutile SnO₂(110), with 4.7 terminal OH and 4.7 bridging OH per nm²", "note": "3d5/2 of Sn bonded to 6 O; its sort is unchecked against measurements", "r²SCAN": 0.09, "HSE06": 0.08, "PBEsol": 0.09}, {"member": "hydroxylated monoclinic HfO₂(-111), with 2.3 terminal OH and 2.3 bridging OH per nm²", "note": "4f7/2 of Hf bonded to 7 O; the mean of 3 at -0.05 and 3 at 0.27 in r²SCAN; its sort is unchecked against measurements", "r²SCAN": 0.11, "HSE06": 0.11, "PBEsol": 0.1}], "agreement": {"margin": 0.1, "all methods": {"on_each_member's_sign": {"agree": 7, "disagree": 0, "too_close_to_tell": 4}, "on_each_pair's_order": {"agree": 34, "disagree": 0, "too_close_to_tell": 21}}, "HSE06 against r²SCAN": {"on_each_member's_sign": {"agree": 8, "disagree": 0, "too_close_to_tell": 3}, "on_each_pair's_order": {"agree": 35, "disagree": 0, "too_close_to_tell": 20}, "mean_difference": 0.000909, "mean_absolute_difference_as_percent_of_the_mean_size": 12.6, "mean_absolute_difference_in_changes_between_members_as_percent_of_their_mean_size": 20.1}, "PBEsol against r²SCAN": {"on_each_member's_sign": {"agree": 7, "disagree": 0, "too_close_to_tell": 4}, "on_each_pair's_order": {"agree": 34, "disagree": 0, "too_close_to_tell": 21}, "mean_difference": -0.00909, "mean_absolute_difference_as_percent_of_the_mean_size": 11.5, "mean_absolute_difference_in_changes_between_members_as_percent_of_their_mean_size": 17.7}}}]}